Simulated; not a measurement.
{"property": "adsorption energy beyond DFT", "adsorbate": "CO", "adsorbate_name": "carbon monoxide", "adsorbate_formula": "CO", "surface": "bare Al(111)", "series": ["Adsorption of light diatomic gases on bare Al(111), changing the molecule", "Adsorption of CO on the close-packed faces of bare metals, changing the metal"], "definition": "The energy of the slab with one adsorbate, less those of the relaxed clean slab and the free adsorbate, so that a negative one means binding. It has no zero-point, thermal or spin–orbit term.", "slab": "The slab was cut from the bulk crystal, with 4 atomic layers. The lowest 2 are held at the bulk's places. Its cell has 64 Al, and one adsorbate on one side, which is 0.91 per nm².", "structures": "A value beyond DFT is from single points on r²SCAN+rVV10's lattice and structures, and not at its own minimum. The structure with the adsorbate is the lowest found in which it stays whole, from poses that learned potentials proposed. Its C is bonded to 1 Al of the surface.", "methods": {"RPA": "Exact exchange and the RPA's correlation on PBEsol's orbitals, with PAW, cutoffs of 570 eV for the orbitals and 200 eV for the response, and the DFT code's own corrections for that cutoff and for the mesh. It takes the whole slab, without spin, in a cell 24 Å high, with a shifted 2×2 mesh, and the free adsorbate in a box. The slab has Fermi–Dirac smearing of 0.1 eV.", "the functionals": "Plane-wave PAW DFT, with a dipole correction and Gaussian smearing of 0.2 eV, extrapolated to none. r²SCAN+rVV10 relaxed the slabs at a cutoff of 570 eV with a shifted 2×2 mesh, and their energies are single points with a Γ-centred 3×3 mesh. rev-vdW-DF2, vdW-DF2 and RPBE each relaxed the lowest structure and its references again, with no search of its own (so a looser form may be lower in it) and with the slab scaled to its own lattice, at 510 eV (570 for vdW-DF2). The free adsorbate is in a box, at Γ with 0.01 eV of smearing. The DFT code's cutoffs are the middle of a smooth edge, and its single points have its search for lower electronic states. The slab's runs have no spin."}, "known_errors": {"beyond DFT": "This sort of face and adsorbate is unchecked against measurements. Against 14 measured energies of H, O, I, CH₃, CO and NO on late transition metals, RPA erred by 0.12 eV (6%) on average, which met our marks; r²SCAN+rVV10 erred by 0.54 eV (27%) in the same cases. In tests of convergence alone, a finer mesh or a higher response cutoff moved the RPA by 0.01 eV (1%) on average.", "the functionals": "Against 21 measured energies of atoms, CH₃, CO and NO on late transition metals, most at a higher coverage than ours, r²SCAN+rVV10 failed our check. It missed them by 0.55 eV on average (23% of their mean), always binding too strongly, and changes between like cases by 0.14 eV (38%). The other methods' errors in the energies were 20% in rev-vdW-DF2, 8% in vdW-DF2 and 8% in RPBE. For CO and NO alone r²SCAN+rVV10's error was 51%, and it put CO on another site on 4 of 5 metals where it is measured on top. Against the RPA on its own structures, on Cu, Ru, Mo and TiN, r²SCAN+rVV10 bound molecules more strongly by 0.42 eV on average (44%, in 38 cases), and atoms and radicals by 0.45 eV (12%, in 17). rev-vdW-DF2 did so by 21% and 13%. In 70 random cases, two searches that were at least as thorough as this one differed by over 0.05 eV in five (by up to 1.2 eV, or about 50%), and in a sixth only one of them found a minimum with the molecule whole. So a lower structure is missed in a few per cent or more. In 25 cases, 1.3 to 2 times the area moved the energy by 0.02 eV on average (1%), and 0.19 at most. On ten metallic faces two more held layers moved CO's and O's energies by 0.06 eV on average (2%), and by 0.13 at most."}, "adsorption_energy_eV": {"RPA": 0.04, "r²SCAN+rVV10": -0.54, "rev-vdW-DF2": -0.5, "vdW-DF2": -0.23, "RPBE": -0.23}, "agreement": "The methods disagree on the sign, which isn't negative in RPA.", "structure": {"about": "In Å, from the slab's nearest atom, with z along the outward normal.", "cell_ang": [[11.281, 0.0, 0.0], [-5.641, 9.77, 0.0], [0.0, 0.0, 24.0]], "adsorbate": ["C 0.06 -0.03 2.01", "O 0.08 -0.04 3.15"], "nearest_atoms_of_the_slab": ["Al 0.00 0.00 0.00", "Al 2.83 0.00 -0.07", "Al 1.42 -2.45 -0.07", "Al 1.41 2.45 -0.10", "Al -1.41 -2.45 -0.10", "Al -1.42 2.45 -0.08", "Al -2.83 0.01 -0.08", "Al 1.41 0.80 -2.40", "Al 0.01 -1.62 -2.40", "Al -1.40 0.81 -2.40"]}, "run_times": ["the RPA on PBEsol's orbitals, in the DFT code (66 atoms): 195 s on one H100.", "the RPA on PBEsol's orbitals, in the DFT code (64 atoms): 133 s on one H200.", "the RPA on PBEsol's orbitals, for the free adsorbate, in the DFT code (2 atoms): 14 s on one H200."]}